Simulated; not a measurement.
{"material": "amorphous Ga₉Se₉₁", "family": "infrared chalcogenide glasses", "design": {"base": "Se", "second": "Ga", "second_percent": 9, "third": null, "third_percent": 0, "fourth": null, "fourth_percent": 0}, "nominal_atomic_percent": {"Ga": 9.0, "Se": 91.0}, "method": "One cell of this glass. A learned potential (a NEP) made a melt of about 101 atoms at 1400 K. The DFT code then cooled it on r²SCAN+rVV10's own forces, from 1200 to 300 K at 14 K/ps under 0.3 GPa, at Γ, with large-core PAW datasets, a cutoff of 300 eV, a smearing of 0.15 eV, steps of 10 fs and a loose convergence of the electrons. It then relaxed the atoms and the volume at 0 K, with its usual datasets. One cell's values scatter about the glass's. The load was chosen to bring six trial glasses near their measured densities when a learned potential cooled them. So fast a quench leaves more disorder than a real glass has, and the composition may really crystallise or unmix. The DFT code calculated the cells in r²SCAN+rVV10 at Γ, without spin. A cell counts as relaxed if no force is over 0.15 eV/Å. A learned potential proposes how the ions follow a strain or a field, and directions in which it slides are pinned. That can leave one cell's modulus a fifth too high. The moduli are Voigt's averages, an upper bound. Neighbours are counted within 0.4 Å of the sum of their covalent radii but not across four-membered rings, and their means are over the atoms. The mean bond length averages each kind of bond's median. The formation energy is from the elements' crystals, in the same build and at the same cutoff but on their own k-meshes, with no correction. The electrons' responses are plain r²SCAN's. ε∞ and the Born charges are by perturbation theory, on a shifted 2×2×2 mesh. The spectrum is the DFT code's, of independent electrons on a 2×2×2 mesh, with the empty bands raised by HSE06's shift. Tauc's line is fitted where α is 100,000 to 400,000 per cm. The index is at 1550 nm, from that spectrum alone. The index leaves out the defects' absorption, below the Tauc gap or under 0.25 eV in r²SCAN. From that cut up to the foot of the range of Tauc's fit, or to 0.2 eV above the cut if that is higher, ε₂ is capped by a curve of Tauc's form, (1 − cut/E)², which is scaled to meet the spectrum there, so that ε₂ falls to zero with no step. That shape is a choice. The cut, and the share of ε₂ that the cap keeps, are the whole glass's. A nearly gapless cell's index can be a fifth from the others'. In plain r²SCAN this cell's gap is 0.26 eV at Γ, but 0.21 eV on the spectrum's mesh, so a gap at Γ overstates its band gap.", "check_against_measurements": "None of these values has been checked against measurements.", "atoms_in_the_cell": {"Ga": 10, "Se": 93}, "density_g_per_cm3": 4.328, "youngs_modulus_gpa": null, "mean_coordination": 2.272, "mean_bond_length_angstrom": 2.38, "formation_energy_ev_per_atom": -0.073, "refractive_index": 2.636, "tauc_gap_ev": 1.495, "bulk_modulus_gpa": null, "shear_modulus_gpa": null, "hse06_gap_between_levels_at_gamma_ev": 0.439, "failures": ["It gave no response to a field. Its gap in r²SCAN is under 0.25 eV, at Γ or on a 2×2×2 mesh, which is too narrow for a response to a field."], "structure_relaxed_by_dft": {"cubic_cell_side_angstrom": 14.558, "positions_angstrom": {"Ga": [[12.243, 3.41, 10.424], [1.194, 2.63, 9.103], [2.691, 10.817, 10.109], [9.699, 1.977, 0.051], [0.378, 12.8, 7.906], [2.841, 9.502, 7.125], [12.437, 0.407, 9.495], [2.005, 4.936, 0.789], [13.357, 3.51, 1.192], [13.993, 11.564, 10.731]], "Se": [[4.13, 3.62, 5.729], [7.353, 13.17, 9.412], [7.756, 5.196, 9.01], [7.306, 10.846, 6.321], [12.113, 13.083, 11.124], [3.02, 7.353, 5.921], [1.413, 12.909, 10.165], [0.15, 6.176, 3.751], [11.263, 7.394, 11.627], [2.32, 2.41, 12.471], [4.461, 10.498, 8.567], [14.056, 9.845, 12.389], [9.636, 9.795, 0.178], [3.669, 5.069, 13.379], [6.251, 8.753, 6.178], [13.062, 11.0, 2.549], [0.099, 9.334, 1.893], [2.212, 11.545, 13.854], [11.358, 10.045, 6.143], [9.617, 2.009, 2.442], [13.385, 0.122, 2.056], [1.883, 10.679, 5.329], [3.508, 5.489, 2.568], [0.492, 6.645, 0.007], [5.319, 4.389, 1.527], [10.919, 13.17, 0.022], [6.031, 2.855, 4.601], [3.541, 10.326, 12.301], [13.465, 7.948, 11.114], [9.765, 1.451, 6.868], [11.849, 4.488, 12.563], [14.078, 1.795, 10.643], [8.58, 5.583, 2.451], [9.272, 10.675, 12.619], [14.498, 14.336, 13.129], [8.192, 3.726, 13.959], [5.671, 12.462, 5.811], [5.727, 1.825, 12.657], [2.031, 12.862, 6.201], [9.791, 9.636, 4.421], [8.764, 0.107, 5.183], [9.931, 8.442, 9.971], [6.711, 0.821, 9.234], [9.971, 7.224, 7.99], [10.474, 6.114, 3.691], [14.06, 13.038, 0.44], [12.401, 3.129, 3.411], [2.041, 5.773, 11.653], [9.813, 3.687, 6.178], [9.762, 11.864, 1.489], [13.172, 5.972, 1.215], [10.555, 1.802, 9.915], [7.54, 7.107, 12.176], [6.932, 10.728, 12.344], [6.686, 7.898, 4.034], [2.315, 0.205, 13.276], [3.504, 6.995, 10.286], [9.581, 5.407, 0.282], [1.032, 2.808, 0.972], [11.913, 7.882, 6.845], [0.793, 6.708, 6.029], [10.663, 11.694, 9.684], [11.079, 8.283, 3.006], [7.564, 1.905, 11.155], [3.235, 2.178, 10.281], [0.618, 5.009, 8.896], [5.73, 4.152, 9.618], [4.174, 5.566, 8.523], [13.03, 14.137, 7.381], [13.85, 10.571, 8.424], [9.096, 14.428, 13.38], [6.278, 13.372, 3.734], [14.292, 3.955, 4.529], [13.339, 12.161, 4.556], [3.711, 1.674, 7.034], [6.504, 7.24, 14.321], [9.447, 12.999, 8.245], [0.151, 13.988, 3.856], [12.859, 4.884, 8.604], [1.371, 1.462, 7.004], [4.272, 7.373, 13.813], [5.258, 2.226, 2.482], [10.354, 14.541, 3.475], [6.471, 8.817, 11.02], [12.043, 2.465, 13.855], [1.141, 9.142, 8.983], [5.943, 10.402, 1.365], [7.239, 13.708, 0.207], [7.771, 4.702, 6.684], [4.912, 12.391, 2.083], [5.608, 14.096, 13.103], [4.988, 8.633, 2.604], [2.147, 10.35, 1.332]]}}, "notes_on_the_results": {"why_null": "Values of youngs_modulus_gpa, bulk_modulus_gpa and shear_modulus_gpa that aren't known to be sound are left out."}, "run_times": ["melt and quench on a learned NEP in LAMMPS, and an anneal on PET-MAD-S 1.6, of which only 4 hot melts are used here, 6 runs (97 to 104 atoms): 726 to 1,216 s each on 4 vCPUs (AMD EPYC, Intel Xeon).", "r²SCAN+rVV10 dynamics in the DFT code, for one of a quench's four stages, 16 runs (98 to 104 atoms): 173 to 256 s each on one H200.", "r²SCAN+rVV10 relaxation, 4 runs (98 to 104 atoms): 227 to 440 s each on 8 vCPUs (AMD EPYC).", "r²SCAN optical spectrum and HSE06 levels in the DFT code, 4 runs (98 to 104 atoms): 124 to 220 s each on 16 vCPUs (AMD EPYC).", "r²SCAN+rVV10 elastic constants in the DFT code, with the ions' moves proposed by the learned potential PET-MAD-S 1.6, 4 runs (98 to 104 atoms): 220 to 1,256 s each on 16 vCPUs (AMD EPYC, Intel Xeon).", "r²SCAN response to a field in the DFT code, 2 runs (98 atoms): 938 to 1,296 s each on 16 vCPUs (Intel Xeon).", "r²SCAN+rVV10 force constants in the DFT code, along moves proposed by the learned potential PET-MAD-S 1.6, 2 runs (98 atoms): 165 to 306 s each on 16 vCPUs (AMD EPYC, Intel Xeon)."]}